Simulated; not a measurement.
{"formula": "C6H9ClN2", "space_group": "P-1", "property": "effective masses", "method": {"name": "r²SCAN+rVV10 without spin–orbit coupling or phonons, as the bare bands' conductivity masses, averaged over each edge's carriers at 300 K", "program": "The DFT code and BoltzTraP2 26.3.1", "known_error": "We have no test on crystals of molecules, whose masses depend strongly on the functional, and whose real carriers often hop as small polarons."}, "notes": ["A carrier's mass is the harmonic mean over directions.", "The distance to the next band is the least at one k-point, among the states within 0.1 eV of the edge.", "Coordinates of k are in the reciprocal axes of the conventional cell.", "The remaining notes are on the crystal's structure and ground state.", "In a crystal of molecules, the gap in r²SCAN+rVV10 was typically 35 to 45% narrower than by G₀W₀ in our tests."], "values": {"electron_mass_mₑ": 2.0, "electron_masses_by_direction_mₑ": {"at 20° from b": 0.88, "at 23° from [1−11]": 3.6, "at 20° from the normal to the bc plane": 16}, "electron_density_of_states_mass_mₑ": 4.3, "effective_density_of_conduction_states_at_300_K_per_cm3": 2.2e+20, "conduction_bottom_at": "zone-boundary point k = (0.5, 0, 0.5)", "distance_to_the_next_conduction_band_eV": 0.06, "hole_mass_mₑ": 2.6, "hole_masses_by_direction_mₑ": {"at 4° from [10−1]": 1.5, "at 15° from [1−11]": 4.1, "at 23° from [110]": 4.5}, "hole_density_of_states_mass_mₑ": 2.8, "effective_density_of_valence_states_at_300_K_per_cm3": 1.1e+20, "valence_top_at": "zone-boundary point k = (0, 0.5, 0)", "distance_to_the_next_valence_band_eV": 0.32}, "structure": {"cell": {"a": 6.38, "b": 7.262, "c": 7.541, "alpha": 86.95, "beta": 76.76, "gamma": 82.26}, "sites": [["C", "2i", 0.055, 0.2189, 0.4233], ["C", "2i", 0.1659, 0.3757, 0.3279], ["C", "2i", 0.1426, 0.7742, 0.0449], ["C", "2i", 0.3755, 0.4188, 0.3226], ["C", "2i", 0.3973, 0.5764, 0.2108], ["C", "2i", 0.4192, 0.315, 0.8452], ["H", "2i", 0.1272, 0.1656, 0.5364], ["H", "2i", 0.019, 0.8718, 0.1291], ["H", "2i", 0.076, 0.7227, 0.9388], ["H", "2i", 0.0713, 0.1035, 0.3318], ["H", "2i", 0.1177, 0.7367, 0.525], ["H", "2i", 0.2727, 0.3884, 0.8108], ["H", "2i", 0.2824, 0.8445, 0.9829], ["H", "2i", 0.3875, 0.2747, 0.9891], ["H", "2i", 0.4953, 0.3464, 0.3905], ["N", "2i", 0.0652, 0.4987, 0.2268], ["N", "2i", 0.2079, 0.6182, 0.1559], ["Cl", "2i", 0.4726, 0.0941, 0.7246]], "relaxed_in": "r²SCAN+rVV10", "starting_structure": "a measured one from the Crystallography Open Database"}, "ground_state": {"method": "r²SCAN+rVV10", "program": "dft", "energy_above_hull_meV_per_atom": 248, "magnetic_order": "none"}, "notes_on_the_results": {"notes": ["The remaining notes are on the crystal's structure and ground state.", "Its volume ends 9% smaller than in the measured structure from which it began. The calculation leaves out thermal and zero-point expansion.", "Another structure of this formula, a measured one (COD 7101075) in space group P2_12_12_1, made of separate Cl and C₆H₉N₂ groups, lies 115 meV per atom below the crystal."]}, "run_times": {"this_property": ["r²SCAN+rVV10 single point with band energies, 6 runs (36 atoms, 36 k-points): from 6 s (bands at 1 k-point) to 29 s (bands at 85 k-points) on 16 vCPUs, summing to 1.7 min.", "BoltzTraP2, band interpolation and Boltzmann transport (36 atoms, 4 bands, 601 irreducible k-points): 7 s on 4 vCPUs (AMD EPYC).", "Together these used 28 vCPU-minutes."]}}